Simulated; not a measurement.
{"formula": "NaIn2VCl6", "space_group": "Pnnm", "property": "magnetic ordering temperature, exchange couplings and magnons", "method": {"name": "r²SCAN+U+rVV10 (U = 1 eV on V) fit to collinear orders' energies, with a classical Monte Carlo", "program": "The DFT code and UppASD 6.0.2", "known_error": "On oxides and fluorides with a U it was mostly too low, and came within a quarter of the measured ordering temperature for 7 of 9 in our first test but only 1 of 11 in a second, where it gave 0.1 to 2 times the measured one, and it was far too high for a ferromagnetic iodide."}, "notes": ["The couplings are from the energies of collinear orders, with the relaxed crystal held. 9 runs were made, in cells of up to 80 atoms. The k-meshes have 8 to 16 points.", "The Curie–Weiss temperature is much rougher than an ordering temperature, and can have the wrong sign where couplings compete.", "A coupling's neighbours are the number of such pairs that an atom of its first site has, on average.", "With the same couplings, quantum spins S would have mean-field and Curie–Weiss temperatures (S + 1)/S times as large as these classical ones.", "With a U the couplings and magnons may still be too strong. Classical spins order too low, which can hide that in the temperature.", "The remaining notes are on the crystal's structure and ground state.", "In our tests on five chlorides and bromides, the gap in r²SCAN with a U was up to 1.5 eV too narrow.", "r²SCAN+U+rVV10 can choose the wrong magnetic order, or give one to a crystal that really has none.", "With a U, an order of the d orbitals can distort a crystal far more than it really does."], "caution": "Some of these results are doubtful; see the notes after them.", "structure": {"cell": {"a": 7.014, "b": 10.058, "c": 7.226}, "sites": [["Na", "2a", 0, 0, 0], ["In", "4g", 0.4662, 0.2774, 0], ["V", "2c", 0, 0.5, 0], ["Cl", "4g", 0.0068, 0.2642, 0], ["Cl", "8h", 0.2422, 0.5013, 0.2302]], "relaxed_in": "r²SCAN+U+rVV10 (U = 1 eV on V)", "starting_structure": "a calculated one from the Alexandria database"}, "values": {"neel_temperature_K": 1.2, "mean_field_temperature_K": 3.2, "curie_weiss_temperature_K": -2.6, "model_keeps_the_order": true, "magnon_bandwidth_meV": 0.91, "fastest_magnon_speed_km_per_s": 0.74, "mean_spins_with_what_they_induce_μB": {"V": 2.0}, "chief_couplings": [{"pair": "V–V", "distance_Å": 7.01, "neighbours": 2, "spins": "opposed", "J_meV": -0.32}, {"pair": "V–V", "distance_Å": 7.12, "neighbours": 8, "spins": "half opposed", "J_meV": 0.02}, {"pair": "V–V", "distance_Å": 7.23, "neighbours": 2, "spins": "opposed", "J_meV": -0.1}]}, "ground_state": {"method": "r²SCAN+U+rVV10", "program": "dft", "energy_above_hull_meV_per_atom": 86, "magnetic_order": "antiferromagnetic"}, "notes_on_the_results": {"notes": ["They are fitted to E = −Σ J e·e over pairs of unit vectors, so a positive J favours parallel spins. There are 3 couplings, out to 7.2 Å, which take in those of longer bonds. The fit misses the energies by 0.00 meV per spin, where those energies span 0.91 meV per spin.", "All of one atom's couplings add up to: V +0.83 meV. In such a sum each counts as positive where it favours this order. In the model, parallel spins lie 0.75 meV per spin above this order, with the structure held.", "In the model this order is stable against every small turn, so no spiral, canting or other order lies lower.", "In one direction its order has next to no stiffness, since its layers or chains are hardly coupled or since couplings cancel, and a lone layer or chain of such spins never quite orders. So the Monte Carlo's figure is only an estimate: the temperature at which the order spreads across the finite sample that was simulated, or across one of its layers. Whether and where the real crystal orders would depend on its anisotropy and on quantum fluctuations, which are left out.", "The magnons are from linear spin-wave theory without anisotropy. The long waves' speed in the slowest direction couldn't be settled.", "The remaining notes are on the crystal's structure and ground state.", "The crystal's relaxation began in space group Pmmn with 20 atoms in the primitive cell, and didn't keep that symmetry.", "The spins lie 7.0 Å or more apart and hardly couple, so they would be paramagnetic at all but the lowest temperatures."]}, "run_times": {"this_property": ["r²SCAN+U+rVV10 single point, 9 runs (spin-polarised): from 48 s (40 atoms, 16 k-points) to 2.7 min (80 atoms, 8 k-points) on 16 vCPUs (Intel Xeon), summing to 13 min.", "UppASD, classical Heisenberg Monte Carlo temperature scan with the model's ground state and spin waves (4 spins and 24 couplings per cell, supercells of some thousands of spins): 42 s on 16 vCPUs (AMD EPYC).", "Together these used 3.6 vCPU-hours."]}}